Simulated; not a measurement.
{"formula": "K2Ag2GeBr6", "space_group": "C2/m", "property": "Bader charges", "method": {"name": "r²SCAN+rVV10, with Bader's analysis of the density", "program": "our DFT code", "known_error": "In our tests on over 100 crystals, our DFT code's and VASP's mean charges of an element differed by 0.01 e in the median, and by about 0.3 e at most, in perchlorates, where our DFT code's match a calculation with all the electrons."}, "notes": ["A Bader charge is not an oxidation state: in a salt it's usually smaller, and in an alloy it also counts how the atoms share the space.", "Our own script averages the atoms' charges, and gives any maximum of the density on a bond between two like atoms of a non-metal or metalloid to those atoms.", "The remaining notes are on the crystal's structure and ground state.", "r²SCAN+rVV10 puts Cu's and Ag's filled d levels too high, so such a compound's gap is typically 1 to 2 eV too narrow, and can close."], "structure": {"cell": {"a": 14.28, "b": 7.595, "c": 7.309, "beta": 120.18}, "sites": [["K", "4i", 0.2471, 0, 0.6849], ["Ag", "4i", 0.4218, 0, 0.2864], ["Ge", "2a", 0, 0, 0], ["Br", "4i", 0.214, 0, 0.0903], ["Br", "8j", 0.0629, 0.2523, 0.3178]], "relaxed_in": "r²SCAN+rVV10", "starting_structure": "a calculated one from the Alexandria database"}, "values": {"mean_charges_e": {"K": 0.86, "Ag": 0.46, "Ge": 1.02, "Br": -0.61}, "mean_basin_volumes_Å3": {"K": 23.2, "Ag": 23.7, "Ge": 17.4, "Br": 38.4}}, "ground_state": {"method": "r²SCAN+rVV10", "program": "our DFT code", "energy_above_hull_meV_per_atom": 82, "magnetic_order": "none"}, "run_times": {"this_property": ["Our DFT code, r²SCAN+rVV10 single point with Bader charges (11 atoms, 120 k-points): 14 s on 16 vCPUs (Intel Xeon)."]}}